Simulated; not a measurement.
{"formula": "PdPt14Al", "space_group": "Amm2", "property": "Bader charges", "method": {"name": "r²SCAN, with Bader's analysis of the density", "program": "our DFT code", "known_error": "In our tests on over 100 crystals, our DFT code's and VASP's mean charges of an element differed by 0.01 e in the median, and by about 0.3 e at most, in perchlorates, where our DFT code's match a calculation with all the electrons."}, "notes": ["Sites are numbered by element in the order of the structure's list, and are given only where an element's atoms differ by 0.05 e or more.", "A Bader charge is not an oxidation state: in a salt it's usually smaller, and in an alloy it also counts how the atoms share the space.", "Our own script averages the atoms' charges, and gives any maximum of the density on a bond between two like atoms of a non-metal or metalloid to those atoms.", "Electrons between the atoms, as in an electride, count as an atom's unless the density has a maximum there.", "The values leave out spin–orbit coupling."], "structure": {"cell": {"a": 9.229, "b": 5.504, "c": 9.563}, "sites": [["Pd", "2a", 0, 0, 0], ["Pt", "2b", 0.5, 0, 0.1781], ["Pt", "2b", 0.5, 0, 0.677], ["Pt", "4c", 0.2411, 0, 0.3421], ["Pt", "4c", 0.2499, 0, 0.8399], ["Pt", "4d", 0, 0.2478, 0.7511], ["Pt", "4e", 0.5, 0.2495, 0.4277], ["Pt", "8f", 0.2443, 0.2486, 0.5895], ["Al", "2a", 0, 0, 0.5053]], "relaxed_in": "r²SCAN", "starting_structure": "a calculated one from the Alexandria database"}, "values": {"mean_charges_e": {"Pd": -0.07, "Pt": -0.15, "Al": 2.15}, "charges_of_unlike_sites_e": {"Pt1": -0.04, "Pt2": -0.01, "Pt3": -0.21, "Pt4": -0.02, "Pt5": -0.37, "Pt6": -0.03, "Pt7": -0.19}, "mean_basin_volumes_Å3": {"Pd": 14.5, "Pt": 15.9, "Al": 5.3}}, "ground_state": {"method": "r²SCAN", "program": "our DFT code", "energy_above_hull_meV_per_atom": 45, "magnetic_order": "none"}, "run_times": {"this_property": ["Our DFT code, r²SCAN single point with Bader charges (16 atoms, 1,008 k-points): 55 s on 16 vCPUs (Intel Xeon)."]}}